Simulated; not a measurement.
{"formula": "Ca3RuN3", "space_group": "Cmcm", "property": "refractive index and optical absorption", "method": {"name": "r²SCAN by independent particles, moved to HSE06's gap, without excitons, local fields, phonons or spin–orbit coupling", "program": "dft", "known_error": "Our tests don't cover a spectrum that fails its checks."}, "notes": ["Coordinates of k are in the reciprocal axes of the conventional cell.", "The remaining notes are on the crystal's structure and ground state.", "r²SCAN can choose the wrong magnetic order, or give one to a crystal that really has none."], "caution": "Some of these results are doubtful; see the notes after them.", "structure": {"cell": {"a": 8.51, "b": 10.323, "c": 4.983}, "sites": [["Ca", "4c", 0, 0.1058, 0.25], ["Ca", "8g", 0.2157, 0.3831, 0.25], ["Ru", "4c", 0, 0.6907, 0.25], ["N", "4c", 0, 0.8779, 0.25], ["N", "8g", 0.2031, 0.6232, 0.25]], "relaxed_in": "r²SCAN", "starting_structure": "a calculated one from the Alexandria database"}, "values": {"refractive_index_at_589_nm": null, "onset_of_direct_absorption_at_1_per_μm_eV": null}, "ground_state": {"method": "r²SCAN", "program": "dft", "energy_above_hull_meV_per_atom": 0, "magnetic_order": "antiferromagnetic"}, "notes_on_the_results": {"notes": ["The unshifted direct gap is under 0.15 eV. The dipoles grow as one over that gap, and a shift doesn't shrink them, so the absorption near the edge can be far too high. So none of the figures in these notes is given as a value.", "Optical spectrum by independent particles, in the DFT code with r²SCAN, without excitons, local fields, phonons or spin–orbit coupling. Every transition is moved up by 0.80 eV, which makes the least direct gap 0.92 eV, as in HSE06. The band gap in HSE06 is 0.80 eV, and without phonons nothing is absorbed between the two.", "The transition across r²SCAN's least direct gap, at a point near k = (0.56, 0, 0), is weak: its Kane energy 2|p|²/m is 0.02 eV, as a mean over polarisations (0.00 along a, 0.00 along b and 0.06 along c). No transition at that point up to 3.0 eV higher has a mean Kane energy of 1 eV.", "Averaged over polarisations, absorption reaches 1 per μm (10⁴ cm⁻¹) at 0.92 eV, which is 0.12 eV above the band gap of 0.80 eV, and 10 per μm at 1.60 eV. At 589 nm (2.10 eV) it is 26 per μm.", "Some polarisation reaches 1 per μm at 0.92 eV, and at 1.08 eV all of them do, a spread of 0.16 eV. By axis, it is first reached at 1.08 eV along a, 1.07 eV along b and 0.92 eV along c.", "Up to 8 eV, the mean ε₂, smoothed by 0.1 eV, has peaks of 8.6 at 2.0 eV, 7.2 at 4.0 eV, 9.6 at 5.0 eV and 5.5 at 6.5 eV.", "With the ions held, the mean permittivity is 9.05 in the static limit, for a long-wave index of 3.01 and a birefringence of 0.256. At 589 nm the mean refractive index is 2.59 (2.21 along a, 3.17 along b and 2.29 along c), with a birefringence of 0.960. That photon's energy lies above the direct gap, so the index there is the real part of a complex one, and can change fast with the wavelength. The mean index doesn't rise from 656 nm to 486, where it is 3.68 and 2.25, so it has no Abbe number.", "Sunlight (AM1.5G) offers 54.3 mA/cm² above the band gap of 0.80 eV, of which a film 500 nm thick on a mirror, with no reflection at its front, absorbs 50.9 by direct transitions. With only the radiative loss of a perfect absorber with that gap, the film's efficiency would be 24.3%.", "The shift exceeds the gap that it corrects, so the strength of the absorption near the edge is uncertain. In a magnet one shift for all transitions is crude, and those within an ion's own shell, which colour many such crystals, are missing.", "HSE06 can hold up moments and open a false gap in a compound of a 4d or 5d metal that is really a metal, as many ruthenates and molybdates are.", "The remaining notes are on the crystal's structure and ground state.", "Learned potentials relaxed some other structures of this formula and put them higher, and DFT didn't calculate them, so one may still be lower.", "Calculated moments can open a gap as narrow as this crystal's in one that is really a metal, as r²SCAN's do in TaSe₂, though a real gap may also be wider.", "The ground state leaves out spin–orbit coupling, which is strong on Ru, and can change or remove the moments, and with them the order and any gap."]}, "run_times": {"this_property": ["HSE06 single point with band energies, 4 runs (14 atoms, 45 k-points, spin-polarised): from 30 s (bands at 1 k-point) to 58 s (bands at 7 k-points) on 16 vCPUs (AMD EPYC), summing to 3.1 min.", "PBEsol+U single point, 4 runs (14 atoms, 3×3×3 k-mesh, spin-polarised): 11 to 17 s each on 4 vCPUs (AMD EPYC), summing to 57 s.", "PBEsol+U search for the lowest filling of the orbitals (14 atoms, 3×3×3 k-mesh, spin-polarised, light settings): 11 s on 4 vCPUs (AMD EPYC).", "r²SCAN single point with independent-particle optics (14 atoms, 432 k-points, 216-point k-mesh for the optics, 147 bands, k·p interpolation between the k-points, spin-polarised): 94 s on 16 vCPUs (AMD EPYC).", "r²SCAN single point with independent-particle optics (14 atoms, 432 k-points, 1 k-point for the optics, 57 empty bands, spin-polarised): 83 s on 16 vCPUs (AMD EPYC).", "Together these used 1.7 vCPU-hours."]}}